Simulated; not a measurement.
{"fragment": "CH2CHC(O)CHCCHC", "formula": "C7H5O", "face": "Rh(111)", "about": "Part of a network of reactions for the thermal atomic layer deposition of Rh on itself. The slab was cut from the crystal at rev-vdW-DF2's lattice (a = 3.811 Å), and is 6.6 Å thick, with its lowest 50% of atoms held. In rev-vdW-DF2's tests of this slab with Cl, CO and an adatom, a finer k-mesh than the energies' moved an energy of adsorption by up to 0.01 eV (0.6%), a wider cell (where the site was the same) by 0.04 eV (2.1%), and more held layers by 0.06 eV (3.0%), where the percentages are of those energies' mean size. The clean slab has no moment in rev-vdW-DF2, but r²SCAN+rVV10 has a magnetic state that is 3 meV an atom lower, which isn't used.", "method": "Plane-wave PAW DFT. rev-vdW-DF2 made the structures and vibrations, from starts that learned potentials proposed, and r²SCAN+rVV10, optB88-vdW and RPBE are single points on those structures. optB88-vdW is close kin to rev-vdW-DF2, so their agreement shows little, and RPBE has no dispersion, so it binds large fragments too weakly. A star marks what is adsorbed. Each fragment is alone in its cell on a clean face, where a film that grows is crowded and rough. Energies are electronic, with no zero-point energy unless they say so. The slab is Rh64, with its lowest 32 atoms held, in a cell of 1.01 nm² by 22.5 Å, with a dipole correction. Its k-mesh is 2×2 shifted for structures and 3×3 shifted for energies, which are extrapolated from a Gaussian smearing of 0.2 eV. Each energy had a search for lower electronic states. rev-vdW-DF2's also tested for a magnet, and the other methods have spin only where it found one. Free molecules and solids were relaxed in rev-vdW-DF2 too, in cells and meshes of their own, and each method has one cutoff for them and the slab. Atoms count as bonded within 1.22 times the sum of their covalent radii plus 0.1 Å, and hollows of different stacking aren't told apart. Wavenumbers are with the slab held still, so by the reduced mass the stretch of a bond to one of its atoms is too low, by up to about half where that atom is much the lighter.", "search": "The learned potential PET-MAD relaxed 112 starts, which were made by docking it at random sites. It then tried 96 changes to the lowest. Another learned potential relaxed 144 more starts. DFT relaxed 5 of the proposed structures.", "known_errors": ["Against 9 binding energies of H, O and small molecules on Ru, Rh and Ir, derived from measurements, the mean absolute error was 0.33 eV (29% of the mean size) in rev-vdW-DF2, 0.49 (43%) in r²SCAN+rVV10, 0.33 (29%) in optB88-vdW and 0.29 (25%) in RPBE. In rev-vdW-DF2, all of them were too strong. RPBE's error is mostly that of NH₃ and two alkanes, which it binds too weakly or not at all. In rev-vdW-DF2, 7 differences between them of over 0.2 eV (0.61 on average) were 25% off, and 100% had the right sign. So rev-vdW-DF2 missed our pass mark (0.2 eV and 25%, with differences under 50% off and 85% right in sign). Trends between faces are barely tested. No measured case had a halogen, a precursor or a large ligand, or was on Mo or a compound.", "A random 75 early fragments were searched again, about three times as hard and from another seed. In rev-vdW-DF2 that found a state over 0.1 eV lower (3% of a mean formation energy) in 6 of them, by at most 0.8 eV. The larger ones among them had had about 50 to 65 starts on PET-MAD, where later ones have 112."], "first_starts_that_became_something_else_on_PET-MAD": {"cyclo[C(O)CH(CH2)CCHCCH]*": 2, "cyclo[C(CHCH2)CHCCHCO]*": 2, "cyclo[C(O)CH2CHCCHCCH]*": 1, "CH2CHC(O)CHCCCH*": 1, "others": 2}, "formation_energy_eV": {"reaction": "7 CH4(g) + H2O(g) → CH2CHC(O)CHCCHC* + 12.5 H2(g)", "rev-vdW-DF2": 6.86, "r²SCAN+rVV10": 7.42, "optB88-vdW": 6.98, "RPBE": 9.9, "range": "3.04 eV, 39% of their mean size (0.56 eV without RPBE)", "signs": "agree"}, "in_rev-vdW-DF2": {"bonded": "C to 3 Rh; C to 1 Rh (×5); C to 2 Rh; O to 1 Rh", "bonds_to_the_slab_Å": {"C1–Rh(s)": [1.94, 1.97, 2.07], "C2–Rh(s)": [2.19], "C4–Rh(s)": [2.05, 2.25], "C5–Rh(s)": [2.17], "C7–Rh(s)": [2.38], "O8–Rh(s)": [2.04], "C9–Rh(s)": [2.18], "C11–Rh(s)": [2.18]}, "own_bonds_Å": {"C1–C2": 1.43, "C2–C4": 1.44, "C4–C5": 1.45, "C5–C7": 1.45, "C7–O8": 1.31, "C7–C9": 1.47, "C9–C11": 1.41}, "bader_charge_e": -0.89, "bader_charges_e": {"C1": -0.33, "C2": -0.05, "C4": -0.16, "C5": -0.09, "C7": 0.67, "O8": -1.03, "C9": -0.08, "C11": -0.09}, "work_function_eV": {"clean": 5.43, "with_it": 4.7}, "d_band_centre_of_the_bonded_atoms_when_clean_eV": -1.77, "largest_move_of_a_slab_atom_Å": 0.25, "wavenumbers_cm-1": "105 137 185 273 310 315 349 368 388 423 444 451 483 533 606 630 644 742 799 829 855 875 921 1018 1048 1116 1135 1171 1182 1285 1312 1349 1381 1446 2993 3002 3017 3042 3111", "poses_and_their_eV_above_it_on_the_structures_mesh": [["C to 3 Rh; C to 1 Rh (×5); C to 2 Rh; O to 1 Rh", 0.0], ["C to 3 Rh; C to 1 Rh (×5); C to 2 Rh; O to 1 Rh", 0.03], ["C to 3 Rh (×3); C to 1 Rh (×4); O to 1 Rh", 0.17], ["C to 3 Rh (×3); C to 1 Rh (×4); O to 1 Rh", 0.2], ["C to 3 Rh (×2); C to 1 Rh (×3); C to 2 Rh (×2); O to 1 Rh", 0.38]], "structure_Å": "C1 0.00 0.00 1.22; C2 1.08 -0.32 2.11; H3 0.97 -1.03 2.94; C4 2.38 0.15 1.70; C5 3.55 -0.58 2.15; H6 3.40 -1.51 2.71; C7 4.90 -0.06 2.13; O8 5.17 1.22 2.04; C9 6.02 -1.01 2.28; H10 5.77 -2.03 2.59; C11 7.36 -0.56 2.31; H12 8.14 -1.23 2.68; H13 7.55 0.51 2.46; Rh(s) -1.34 -0.93 0.11; Rh(s) 1.38 -0.99 0.04; Rh(s) -0.02 1.53 0.03; Rh(s) 2.66 1.44 0.13; Rh(s) 4.07 -0.95 0.08; Rh(s) 5.38 1.47 0.03; Rh(s) 6.80 -0.95 0.24"}, "run_times": ["a search for a fragment's poses with the learned potential PET-MAD (77 atoms): 556 s on 16 vCPUs (AMD EPYC).", "relaxations with a learned potential, and not DFT (77 atoms): 17 s on one shared H100.", "rev-vdW-DF2 relaxation of a slab, 6 runs (64 to 77 atoms): 27 to 417 s each on 16 vCPUs (AMD EPYC, Intel Xeon).", "rev-vdW-DF2 single point on a slab, with a search for lower electronic states, 3 runs (64 to 77 atoms): 21 to 254 s each on 16 vCPUs (AMD EPYC).", "r²SCAN+rVV10 single point on a slab, with a search for lower electronic states, 2 runs (64 to 77 atoms): 103 to 241 s each on 16 vCPUs (AMD EPYC, Intel Xeon).", "optB88-vdW single point on a slab, with a search for lower electronic states, 2 runs (64 to 77 atoms): 43 to 47 s each on 16 vCPUs (AMD EPYC).", "RPBE single point on a slab, with a search for lower electronic states, 2 runs (64 to 77 atoms): 26 to 40 s each on 16 vCPUs (AMD EPYC).", "rev-vdW-DF2 force constants of an adsorbate by finite differences in the DFT code, 3 runs (77 atoms): 281 to 1,014 s each on 16 vCPUs (AMD EPYC, Intel Xeon)."]}